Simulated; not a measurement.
{"film": "amorphous In–Ga–Mg oxide (In:Ga:Mg = 1:1:1)", "defect": "one added H", "series": "Added H atoms in amorphous In–Ga–Mg oxide (In:Ga:Mg = 1:1:1), from site to site", "method": "Plane-wave PAW DFT in our DFT code, at the one k-point (¼, ¼, ¼) and at the film's own fixed lattice. r²SCAN found the structures, with the middle of a smooth cutoff at 330 eV in the searches and then at 540 eV. HSE06, DD-PBE0 and HISS are single points at those structures, at 510 eV. DD-PBE0 has 1/ε∞ = 0.3 of exact exchange, by the film's calculated ε∞, and HISS is a double range-separated hybrid. An even number of electrons was relaxed without spin, and then tested for a lower magnetic state in r²SCAN, but in the hybrids only at saddles with a narrow gap. \"HSE06, relaxed\" is no single point, but has each structure converged again in HSE06. At each charge DFT relaxed starting structures about the site, and for a full shell that stayed there a learned potential proposed more. The lowest form at the site was taken, which needn't be the lowest in the cell. Where hops were searched, it then settled, step by step, into any lower minimum that it reaches with its electrons kept, either over less than 0.2 eV or, if that minimum is no hop away, by a way no higher than its lowest hop. Values are for the settled form unless they say otherwise. H was searched throughout one sphere, of radius 3.5 Å about an O, so its forms lie at different places. At +1 it's a hydroxyl. At −1 it was searched as H⁻ on metal, and separately as a hydroxyl beside two electrons that metals trap within 4.2 Å of the H, and a level takes the lower of those in each method unless it says otherwise. That second search mostly began by drawing two metals together as the O between them made way, or by making room for a lone pair on any Sn, Sb or Ge. It had no learned potential, hops or settling, so how fast its form arises is unknown, and charge 0 wasn't started from it. A hop moves an O or H by over 1.5 Å to another site, or changes what an H is bonded to. It keeps any trapped electrons at every minimum and saddle on its way, and in r²SCAN has a barrier back of at least 0.15 eV. Its barrier is r²SCAN's highest saddle over the start, with no zero-point energy or correction for images. Where it has several, those within 0.1 eV of that one were tested too, and some lower ones, as where its prefactor is large. Its rate adds the waiting time over any of them that lengthens the wait by a quarter or more in some method. An untested one may still be the slowest. A rate is along that one way, and counts no time in any minimum but the start. A hop's end may fall further. A single hop may be undone, so these aren't the activation energies of diffusion. Climbing-image nudged elastic bands (NEBs) ran towards the likeliest neighbouring minima. A saddle was sought at each hump, and any that converged was relaxed down both sides, until saddles, or NEBs with no hump, joined the two ends, or a few rounds had run. The lowest hops found are given, with each sort of end in turn. Rates are from harmonic transition-state theory with quantum modes and no thermal expansion, times Skodje and Truhlar's tunnelling factor for a parabolic barrier. A prefactor is one saddle's rate divided by exp(−barrier/kT), so it includes the zero-point energy, which the barrier leaves out. Every method's rate has r²SCAN's prefactor, in which any other mode within 15 cm⁻¹ of zero counts as 15. The modes are the whole cell's, at the lower cutoff. Structures and charges are r²SCAN's. A metal counts as bonded to O and to H within 2.65 and 2.45 Å for In, 2.35 and 2.2 Å for Ga and 2.65 and 2.45 Å for Mg. A bond to O is broken or made if it passes that by 0.15 Å on both sides. Coordinates are in Å from the O, the vacant site, the H or the middle of two H.", "film's_making": "The film is modelled by 6 cubic and periodic cells of 154 atoms, with no surface and no hydrogen of their own. They're fully oxidised (In at +3, Ga at +3, Mg at +2), so no cation dopes them, and they have no carriers. A learned potential cooled each from a melt, at 30 K/ps from 1,900 to 700 K, at no pressure. Its cations began mixed at random, and cells so small can't show whether they would separate. r²SCAN relaxed the cells to zero pressure, though a cube keeps a shear stress, mostly of 1 to 2 GPa, and aged them: it put a vacancy (neutral, and +2) or a proton at each O, or a hydride beside each metal atom, relaxed, undid that and relaxed again, and kept forms that were over 0.04 eV lower with no O–O or metal–metal bond. A wider search can still find lower ones. A sputtered or ALD film isn't made so, and its structure may differ.", "known_errors": "A random sample of defects was repeated, across some tens of amorphous oxides of In or Sn with various other cations. At the same structures, 55 r²SCAN barriers differed in VASP by 0.04 eV (root mean square; 5% of their mean). Against the RPA at the same structures, 227 barriers differed by 14% of their mean in r²SCAN, 8% in HSE06, 7% in DD-PBE0 and 18% in HISS (root mean squares). On average r²SCAN's were 7% lower, and HISS's 7% higher. The following tests are of the same methods in amorphous In–Ga–Zn oxides, and not in this film. At 34 sites r²SCAN's search was repeated with twice the effort and another seed. Of their 50 lowest barriers, 37 stayed within 0.05 eV. The rest moved by a median of 24%, and three several-fold, mostly as the defect began in another form. At the full cutoff and with opposite finite differences, 12 hops' r²SCAN prefactors moved by 0.08 of a decade (root mean square; 20%), but the harmonic approximation itself wasn't tested. Converged again in cells eight times as large, in r²SCAN at the lower cutoff, 61 barriers moved by 0.10 eV (root mean square; 12% of their mean), and most where the defect rearranges the film widely. Nine more had saddles whose filled level lay over r²SCAN's conduction edge or within 0.3 eV of it, and at least four of those ionised. Even with their electrons kept at the defect, the nine fell by 25% on average (17% in HSE06 at those structures), and two by over 75%. ", "lab_check": "Nothing that this method gives for defects in this film has been checked against measurements. Against six measured amorphous oxides with Sn or Mg, HSE06's gaps were on average 31% too narrow, and HISS's and DD-PBE0's 12 and 15% off (root mean squares). What follows is of the same method in oxides of In, Ga and Zn alone. We found no measurement of single hops in a film, or of H⁻'s, so only H⁺'s long-range diffusion was tested. For H⁺ in crystalline In₂O₃, HSE06's diffusivity at 450 °C was 6 times the measured one, within our bar of 30 times, but its activation energy was 44% (0.21 eV) too high, which misses our bar of 25%. In amorphous InGaZnO₄, HSE06's diffusivity (a geometric mean of eight cells) was off from four measured ones by a factor of 12 (from the logarithms' root mean square), within the bar of 30, being about 12 times too low at 100 °C and 19 times too high at 400. Its activation energy was 54% (0.44 eV) over the slope through those four, which misses the bar of 25%, and the other methods' were 46 to 68% over. The search was widened after the first comparison, in which HSE06 had a factor of 14 and 61%. The four are from one study, by way of a later paper's figure, of films rich in H whose ratio we took to be 1:1:1, and don't lie on one line: deuterium's slope up to 200 °C is 0.89 eV, and H's from 300 °C is 1.29. In crystalline ZnO, where we set no bar as measured slopes disagree, HSE06's diffusivity at 300 °C was about 85 times two measured ones, which traps may lower. Models of films' anneals and transistors' drift that were built on like calculations have missed their tests against measurements.", "cell": {"atoms": "In22 Ga22 Mg22 O88", "side_Å": 12.36, "film's_density_g/cm³": 5.2}, "site": "cell 3, site 140, an O that was chosen at random, apart from its cell's others", "charges": [{"charge": "+1", "start": {"hydrogen_is": "a hydroxyl", "hydrogen": [{"nearest_O_Å": 0.987, "next_O_Å": 1.72, "between_those_O_Å": 2.6, "nearest_O's_metals": "Mg at 2.18 Å (5 O), Mg at 2.25 Å (5 O), In at 2.26 Å (6 O), In at 2.45 Å (6 O)", "Bader_charge_e": 0.6}]}, "search": "18 relaxations at neighbouring places, 34 NEBs and 41 saddles", "hops": [{"hop": "the proton moves to another O", "saddles_on_the_way": 2, "at_the_highest": "H turns on its O", "H_moves_Å": [2.87], "film's_change": {"furthest_move": "In by 0.66 Å", "move_over_0.5_Å": "1 In", "bonds_broken": "1 In–O", "bonds_made": "1 In–O and 1 Mg–O"}, "saddle": {"its_unstable_mode_moves_most": "H", "hydrogen": [{"nearest_O_Å": 0.952, "next_O_Å": 2.44, "between_those_O_Å": 2.79, "nearest_O's_metals": "Mg at 1.95 Å (5 O), In at 2.12 Å (5 O)", "Bader_charge_e": 0.5}], "atoms_within_3.5_Å_of_the_moving_H_xyz": "H 0.00 0.00 0.00; O 0.87 -0.39 -0.08; Mg -2.23 -0.30 -0.50; In -0.08 2.20 0.99; O -0.18 0.30 2.41; In 0.72 -1.82 -1.64; O -0.12 2.30 -1.17; Mg 2.56 0.56 0.06; O -2.17 1.48 0.33; O -1.40 -1.85 -1.44; O 0.19 -0.31 -3.00; O 1.94 1.96 1.35; Ga 1.39 -0.63 2.70; O 2.91 -0.76 1.59; O -2.56 0.59 -2.20; O 1.01 -3.30 -0.16; Mg 0.51 1.59 -3.03; Ga -2.05 2.35 -1.51", "imaginary_wavenumber_cm⁻¹": 629}, "end": {"hydrogen_is": "a hydroxyl", "hydrogen": [{"nearest_O_Å": 1.013, "next_O_Å": 1.62, "between_those_O_Å": 2.58, "nearest_O's_metals": "Mg at 1.98 Å (5 O), Mg at 2.00 Å (5 O), Mg at 2.19 Å (6 O), In at 2.36 Å (5 O)", "Bader_charge_e": 0.6}]}, "end_over_the_start_eV": {"r²SCAN": 0.55, "HSE06": 0.63, "DD-PBE0": 0.65, "HISS": 0.69, "HSE06, relaxed": 0.61}, "barrier_eV": {"r²SCAN": 0.94, "HSE06": 0.97, "DD-PBE0": 0.97, "HISS": 0.98, "HSE06, relaxed": 0.96}, "barrier's_range_across_methods": {"eV": 0.04, "percent_of_their_mean": 4}, "zero-point_change_eV": -0.03, "rates": {"100 °C": {"prefactor_THz": 33.0, "log10_of_the_rate_per_second": {"r²SCAN": 0.8, "HSE06": 0.5, "DD-PBE0": 0.4, "HISS": 0.3, "HSE06, relaxed": 0.5}, "range_in_decades": 0.5, "H's_rate_over_D's": 1.5}, "250 °C": {"prefactor_THz": 30.0, "log10_of_the_rate_per_second": {"r²SCAN": 4.4, "HSE06": 4.2, "DD-PBE0": 4.2, "HISS": 4.0, "HSE06, relaxed": 4.2}, "range_in_decades": 0.4, "H's_rate_over_D's": 1.4}, "400 °C": {"prefactor_THz": 31.0, "log10_of_the_rate_per_second": {"r²SCAN": 6.4, "HSE06": 6.3, "DD-PBE0": 6.2, "HISS": 6.1, "HSE06, relaxed": 6.3}, "range_in_decades": 0.3, "H's_rate_over_D's": 1.3}}}, {"hop": "the proton moves to another O", "saddles_on_the_way": 2, "H_moves_Å": [2.6], "film's_change": {"furthest_move": "Ga by 1.36 Å", "move_over_0.5_Å": "1 Ga, 1 In and 1 O", "bonds_broken": "1 In–O and 1 Ga–O", "bonds_made": "1 In–O, 1 Ga–O and 1 Mg–O"}, "saddle": {"its_unstable_mode_moves_most": "Ga", "hydrogen": [{"nearest_O_Å": 1.018, "next_O_Å": 1.61, "between_those_O_Å": 2.58, "nearest_O's_metals": "Mg at 2.06 Å (6 O), Ga at 2.10 Å (6 O), Mg at 2.19 Å (5 O), In at 2.39 Å (7 O)", "Bader_charge_e": 0.61}], "moving_O's_metals": "Mg at 2.06 Å (5 O), In at 2.19 Å (6 O), Mg at 2.29 Å (5 O), In at 2.50 Å (7 O)", "atoms_within_3.5_Å_of_the_moving_O_xyz": "O 0.00 0.00 0.00; H -0.24 1.28 -0.95; Mg 1.98 0.58 0.10; In 0.35 -1.61 -1.44; Mg -2.24 -0.29 -0.32; In -0.58 2.12 1.18; O -0.48 2.24 -1.20; Ga 0.70 -0.64 2.41; O -0.80 0.33 2.58; O 1.43 1.87 1.54; O -0.22 -0.20 -2.91; O 2.34 -0.78 1.58; O -1.78 -1.91 -1.44; O -2.58 1.61 0.42; O 2.79 -0.61 -1.29; O 0.53 -3.16 0.00", "imaginary_wavenumber_cm⁻¹": 138}, "end": {"hydrogen_is": "a hydroxyl", "hydrogen": [{"nearest_O_Å": 0.981, "next_O_Å": 1.91, "between_those_O_Å": 2.8, "nearest_O's_metals": "Mg at 2.11 Å (6 O), Ga at 2.14 Å (6 O), Mg at 2.25 Å (5 O), In at 2.34 Å (6 O)", "Bader_charge_e": 0.6}]}, "end_over_the_start_eV": {"r²SCAN": 0.53, "HSE06": 0.59, "DD-PBE0": 0.6, "HISS": 0.6, "HSE06, relaxed": 0.58}, "barrier_eV": {"r²SCAN": 0.95, "HSE06": 1.04, "DD-PBE0": 1.07, "HISS": 1.12, "HSE06, relaxed": 1.03}, "barrier's_range_across_methods": {"eV": 0.17, "percent_of_their_mean": 16}, "zero-point_change_eV": -0.07, "other_saddles_that_slow_it": [{"over_r²SCAN's_highest_eV": {"r²SCAN": -0.01, "HSE06": -0.07, "DD-PBE0": -0.1, "HISS": -0.14}, "imaginary_wavenumber_cm⁻¹": 629, "zero-point_change_eV": -0.03, "prefactor_THz": {"100 °C": 33.0, "250 °C": 30.0, "400 °C": 31.0}}], "rates": {"100 °C": {"prefactor_THz": 140.0, "log10_of_the_rate_per_second": {"r²SCAN": 0.7, "HSE06": -0.1, "DD-PBE0": -0.4, "HISS": -1.0, "HSE06, relaxed": 0.0}, "range_in_decades": 1.7, "H's_rate_over_D's": 1.4}, "250 °C": {"prefactor_THz": 98.0, "log10_of_the_rate_per_second": {"r²SCAN": 4.3, "HSE06": 3.8, "DD-PBE0": 3.6, "HISS": 3.1, "HSE06, relaxed": 3.8}, "range_in_decades": 1.1, "H's_rate_over_D's": 1.3}, "400 °C": {"prefactor_THz": 82.0, "log10_of_the_rate_per_second": {"r²SCAN": 6.3, "HSE06": 5.9, "DD-PBE0": 5.7, "HISS": 5.4, "HSE06, relaxed": 5.9}, "range_in_decades": 0.8, "H's_rate_over_D's": 1.3}}, "notes": ["Its rates, and H's over D's (in r²SCAN), count the other saddle given too, while the barrier and the prefactor beside them are those of r²SCAN's highest alone. A height over it is from single points at both saddles, as the search left them, with spin tested only at a narrow gap. Relaxed HSE06 takes HSE06's."]}, {"hop": "the proton moves to another O", "saddles_on_the_way": 1, "H_moves_Å": [2.11], "film's_change": {"furthest_move": "Ga by 1.23 Å", "move_over_0.5_Å": "1 Ga, 1 In and 3 O", "bonds_broken": "2 In–O and 2 Ga–O", "bonds_made": "1 In–O, 2 Ga–O and 1 Mg–O"}, "saddle": {"its_unstable_mode_moves_most": "H", "hydrogen": [{"nearest_O_Å": 1.196, "next_O_Å": 1.26, "between_those_O_Å": 2.41, "nearest_O's_metals": "Ga at 1.92 Å (4 O), In at 2.19 Å (5 O), In at 2.23 Å (6 O)", "Bader_charge_e": 0.59}], "atoms_within_3.5_Å_of_the_moving_H_xyz": "H 0.00 0.00 0.00; O 0.34 -1.13 -0.23; O -0.07 1.25 -0.10; In 0.35 0.14 -2.07; Ga 0.45 1.26 1.80; Ga -1.09 -2.29 0.31; O 0.65 -0.49 2.45; O -1.79 -0.04 -1.90; In 2.22 -1.05 0.87; O 2.26 1.10 1.27; Mg -2.23 1.62 -0.75; Mg 1.90 2.39 -0.30; O -2.73 -1.48 0.51; O -0.99 2.31 2.13; O 2.64 1.15 -1.67", "imaginary_wavenumber_cm⁻¹": 870}, "end": {"hydrogen_is": "a hydroxyl", "hydrogen": [{"nearest_O_Å": 0.982, "next_O_Å": 1.91, "between_those_O_Å": 2.72, "nearest_O's_metals": "Ga at 1.97 Å (4 O), In at 2.26 Å (5 O), In at 2.33 Å (6 O)", "Bader_charge_e": 0.58}]}, "end_over_the_start_eV": {"r²SCAN": 1.05, "HSE06": 1.12, "DD-PBE0": 1.14, "HISS": 1.19, "HSE06, relaxed": 1.1}, "barrier_eV": {"r²SCAN": 1.25, "HSE06": 1.33, "DD-PBE0": 1.38, "HISS": 1.46, "HSE06, relaxed": 1.32}, "barrier's_range_across_methods": {"eV": 0.21, "percent_of_their_mean": 16}, "zero-point_change_eV": -0.15, "rates": {"100 °C": {"prefactor_THz": 3000.0, "log10_of_the_rate_per_second": {"r²SCAN": -1.4, "HSE06": -2.6, "DD-PBE0": -3.2, "HISS": -4.3, "HSE06, relaxed": -2.4}, "range_in_decades": 2.9, "H's_rate_over_D's": 3.4}, "250 °C": {"prefactor_THz": 990.0, "log10_of_the_rate_per_second": {"r²SCAN": 3.0, "HSE06": 2.1, "DD-PBE0": 1.7, "HISS": 0.9, "HSE06, relaxed": 2.3}, "range_in_decades": 2.0, "H's_rate_over_D's": 2.5}, "400 °C": {"prefactor_THz": 560.0, "log10_of_the_rate_per_second": {"r²SCAN": 5.4, "HSE06": 4.8, "DD-PBE0": 4.4, "HISS": 3.8, "HSE06, relaxed": 4.9}, "range_in_decades": 1.6, "H's_rate_over_D's": 2.1}}}]}, {"charge": "−1", "start": {"hydrogen_is": "H on metal", "hydrogen": [{"nearest_O_Å": 2.371, "its_metals": "Ga at 1.58 Å (4 O), Mg at 2.34 Å (6 O), Mg at 2.38 Å (4 O)", "Bader_charge_e": -0.49}]}, "search": "22 relaxations at neighbouring places, 12 NEBs and 17 saddles", "ionising": "It can give electrons to the conduction band, as it becomes a hydroxyl. In r²SCAN the lowest such way found has its top 1.13 eV over the start. That is only an upper bound, and has no rate, since the band lies well over its true edge at this k-point.", "hops": [{"hop": "H moves among the metals", "saddles_on_the_way": 1, "H_moves_Å": [1.74], "film's_change": {"furthest_move": "O by 1.03 Å", "move_over_0.5_Å": "4 O and 1 Ga", "bonds_broken": "2 In–O, 1 Ga–O and 1 Mg–O", "bonds_made": "5 In–O and 2 Ga–O"}, "saddle": {"its_unstable_mode_moves_most": "H", "hydrogen": [{"nearest_O_Å": 2.286, "its_metals": "Ga at 1.61 Å (4 O)", "Bader_charge_e": -0.46}], "atoms_within_3.5_Å_of_the_moving_H_xyz": "H 0.00 0.00 0.00; Ga -0.31 -0.24 -1.56; O 2.06 0.22 0.97; In 1.69 -1.76 0.26; O -1.86 0.93 -1.44; O -2.11 0.43 1.34; O -0.07 -2.17 -1.39; Mg 0.95 1.70 1.74; O 1.76 -0.44 -1.90; Mg -1.84 2.22 0.18; O 0.16 3.08 0.49; Mg -3.16 -0.01 -0.33; O -2.60 -1.94 -0.02; O 0.74 2.44 -2.23; O -0.47 0.14 -3.45", "imaginary_wavenumber_cm⁻¹": 122}, "end": {"hydrogen_is": "H on metal", "hydrogen": [{"nearest_O_Å": 2.466, "its_metals": "Ga at 1.84 Å (4 O), In at 1.92 Å (4 O)", "Bader_charge_e": -0.46}]}, "end_over_the_start_eV": {"r²SCAN": -0.26, "HSE06": -0.09, "DD-PBE0": -0.03, "HISS": 0.11, "HSE06, relaxed": -0.08}, "barrier_eV": {"r²SCAN": 0.23, "HSE06": 0.38, "DD-PBE0": 0.43, "HISS": 0.55, "HSE06, relaxed": 0.38}, "barrier's_range_across_methods": {"eV": 0.31, "percent_of_their_mean": 80}, "zero-point_change_eV": -0.07, "rates": {"100 °C": {"prefactor_THz": 75.0, "log10_of_the_rate_per_second": {"r²SCAN": 10.7, "HSE06": 8.8, "DD-PBE0": 8.1, "HISS": 6.5, "HSE06, relaxed": 8.7}, "range_in_decades": 4.2, "H's_rate_over_D's": 1.1}, "250 °C": {"prefactor_THz": 55.0, "log10_of_the_rate_per_second": {"r²SCAN": 11.5, "HSE06": 10.1, "DD-PBE0": 9.6, "HISS": 8.5, "HSE06, relaxed": 10.0}, "range_in_decades": 3.0, "H's_rate_over_D's": 1.1}, "400 °C": {"prefactor_THz": 48.0, "log10_of_the_rate_per_second": {"r²SCAN": 11.9, "HSE06": 10.8, "DD-PBE0": 10.5, "HISS": 9.6, "HSE06, relaxed": 10.8}, "range_in_decades": 2.3, "H's_rate_over_D's": 1.1}}}, {"hop": "from H on metal to a hydroxyl", "saddles_on_the_way": 1, "H_moves_Å": [0.66], "film's_change": {"furthest_move": "O by 0.99 Å", "move_over_0.5_Å": "2 O", "bonds_broken": "2 In–O and 1 Mg–O", "bonds_made": "1 In–O"}, "saddle": {"its_unstable_mode_moves_most": "O", "hydrogen": [{"nearest_O_Å": 1.293, "next_O_Å": 2.43, "between_those_O_Å": 3.13, "nearest_O's_metals": "Ga at 1.96 Å (4 O), Mg at 2.00 Å (4 O), Mg at 2.17 Å (6 O), In at 2.63 Å (5 O)", "Bader_charge_e": 0.06}], "moving_O's_metals": "Ga at 1.96 Å (4 O), Mg at 2.00 Å (4 O), Mg at 2.17 Å (6 O), In at 2.63 Å (5 O)", "atoms_within_3.5_Å_of_the_moving_O_xyz": "O 0.00 0.00 0.00; H 0.06 -1.16 -0.58; Ga 1.43 0.64 -1.19; Mg 0.69 -0.94 1.63; Mg -2.13 -0.39 -0.09; In -0.83 2.09 1.36; O 0.62 0.07 -2.74; O -2.50 0.55 1.63; O -2.60 1.06 -1.36; O 1.54 -2.55 0.96; O -2.05 -1.68 -1.66; O 3.05 -0.10 -0.72; O 2.12 0.04 2.43; Ga -0.39 -2.61 -1.85; O -2.19 -2.19 1.08; In -1.45 0.17 -2.96; O 1.76 2.43 -1.51; O -0.50 -1.10 3.19", "imaginary_wavenumber_cm⁻¹": 1327}, "end": {"hydrogen_is": "a hydroxyl", "hydrogen": [{"nearest_O_Å": 0.98, "next_O_Å": 2.08, "between_those_O_Å": 2.71, "nearest_O's_metals": "Ga at 1.97 Å (4 O), Mg at 2.00 Å (4 O), Mg at 2.18 Å (6 O)", "Bader_charge_e": 0.56}], "trapped_electrons": {"of_the_highest_filled_level": "In with 3 O has 36% (and gains 0.96 e)"}}, "end_over_the_start_eV": {"r²SCAN": 0.65, "HSE06": 0.6, "DD-PBE0": 0.68, "HISS": 0.9, "HSE06, relaxed": 0.57}, "barrier_eV": {"r²SCAN": 1.72, "HSE06": 1.93, "DD-PBE0": 2.12, "HISS": 2.43, "HSE06, relaxed": 1.92}, "barrier's_range_across_methods": {"eV": 0.71, "percent_of_their_mean": 35}, "zero-point_change_eV": -0.11, "rates": {"100 °C": {"prefactor_THz": 770.0, "log10_of_the_rate_per_second": {"DD-PBE0": -13.8, "HISS": -18.0}, "range_in_decades": 4.2, "H's_rate_over_D's": 5.0}, "250 °C": {"prefactor_THz": 170.0, "log10_of_the_rate_per_second": {"DD-PBE0": -6.2, "HISS": -9.2}, "range_in_decades": 3.0, "H's_rate_over_D's": 2.4}, "400 °C": {"prefactor_THz": 95.0, "log10_of_the_rate_per_second": {"DD-PBE0": -1.9, "HISS": -4.2}, "range_in_decades": 2.3, "H's_rate_over_D's": 1.9}}, "notes": ["At the saddle, in r²SCAN, HSE06 and relaxed HSE06, the highest filled level lies over the conduction edge or within 0.3 eV of it, so in a larger cell the band may take its electrons.", "At the saddle, in DD-PBE0 and HISS, two electrons are unpaired, though the structure was found without spin.", "At the end, in r²SCAN, the highest filled level lies over the conduction edge or within 0.3 eV of it, so in a larger cell the band may take its electrons."]}]}], "note_on_the_runs": "A run of rough relaxations has up to four, with the time of all and the steps of the longest.", "run_times": ["rough r²SCAN relaxations of a search, in our DFT code, 12 runs (155 atoms): 129 to 1,143 s each on 4 vCPUs (AMD EPYC, AMD EPYC 9755, Intel Xeon).", "rough r²SCAN bands, with their saddles and descents, in our DFT code, 46 runs (155 atoms): 197 to 7,454 s each on 4 vCPUs (AMD EPYC, AMD EPYC 9755, Intel Xeon).", "r²SCAN saddle search and single point, in our DFT code, 6 runs (155 atoms): 206 to 480 s each on 8 vCPUs (AMD EPYC, AMD EPYC 9755).", "single points in HSE06, DD-PBE0, HISS, with the search for lower states, in our DFT code, 6 runs (155 atoms): 530 to 1,005 s each on 16 vCPUs (AMD EPYC, AMD EPYC 9755, Intel Xeon 6975P-C).", "HSE06 saddle search and single point, in our DFT code, 4 runs (155 atoms): 26 to 29 s each on one H100.", "r²SCAN relaxation and single point, in our DFT code, 5 runs (155 atoms): 126 to 306 s each on 8 vCPUs (AMD EPYC, AMD EPYC 9755).", "HSE06 relaxation and single point, in our DFT code, 4 runs (155 atoms): 355 to 647 s each on 16 vCPUs (AMD EPYC, AMD EPYC 9755).", "the whole cell's rough r²SCAN force constants, by finite differences, in our DFT code, 7 runs (155 atoms): 2,337 to 4,262 s each on 16 vCPUs (AMD EPYC, AMD EPYC 9755).", "single points in HSE06, DD-PBE0, HISS, with the search for lower states, in our DFT code, 4 runs (155 atoms): 36 to 192 s each on one H100.", "HSE06 saddle search and single point, in our DFT code (155 atoms): 1,008 s on 16 vCPUs (Intel Xeon 6975P-C).", "HSE06 relaxation and single point, in our DFT code (155 atoms): 23 s on one H100.", "single points in r²SCAN, HSE06, DD-PBE0, HISS, with the search for lower states, in our DFT code, 2 runs (155 atoms): 62 to 67 s each on one H100."]}